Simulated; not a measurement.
{"step": "Ru(acac)2(CO)2* → Ru(acac)2(CO)* + CO*", "covered_by": "H*, 18 in the cell, or 11.2 a nm²", "abbreviations": {"acac": "acetylacetonate, C5H7O2"}, "face": "RuAl(100)", "about": "Part of a network of reactions for the thermal atomic layer deposition of RuAl on itself. The slab was cut from the crystal at rev-vdW-DF2's lattice (a = 2.993 Å), and is 8.8 Å thick, with its lowest 57% of atoms held and Al outermost. In rev-vdW-DF2 it had the lowest surface energy of 8 endings of 5 low-index faces that aren't polar, each in its smallest cell, at chemical potentials midway between those of the film's equilibria with its two neighbouring solids. In rev-vdW-DF2's tests of this slab with Cl, CO and an adatom, a finer k-mesh than the energies' moved an energy of adsorption by up to 0.02 eV (0.9%), a wider cell (where the site was the same) by 0.02 eV (0.9%), and more held layers by 0.02 eV (1.2%), where the percentages are of those energies' mean size.", "method": "Plane-wave PAW DFT in our DFT code. rev-vdW-DF2 made the structures and vibrations, from starts that learned potentials proposed, and r²SCAN+rVV10, optB88-vdW and RPBE are single points on those structures. optB88-vdW is close kin to rev-vdW-DF2, so their agreement shows little. RPBE has no dispersion, so it binds large fragments too weakly, to the slab and to each other. A star marks what is adsorbed. Energies are electronic, with no zero-point energy unless they say so. PET-MAD ran with D3 dispersion. The slab is Al72Ru54, with its lowest 72 atoms held, in a cell of 1.61 nm² by 30 Å, with a dipole correction. Its k-mesh is 2×2 shifted for structures and 3×3 for energies, which are extrapolated from a Gaussian smearing of 0.2 eV. Each energy had a search for lower electronic states. rev-vdW-DF2's also tested for a magnet, and the other methods have spin only where it found one. In a bond or a structure the slab's atoms are marked (s) and the layer's (l), and z is from the slab's highest atom under the layer alone. Atoms count as bonded within 1.22 times the sum of their covalent radii plus 0.1 Å, and hollows of different stacking aren't told apart. Wavenumbers are with the slab held still, so by the reduced mass the stretch of a bond to one of its atoms is too low, by up to about half where that atom is much the lighter. The layer is held still too, so the stretch of a heavy atom's bond to one of its light atoms can be several times too low. The layer's copies are spectators, and whatever the equation names is added to them. Every structure has that same count, which stay whole on the slab but are arranged anew, and its energy is taken against the layer alone, as its own search arranged it, which needn't be the lowest way. What is added can squeeze the spectators into the rest of a small cell, which can cost more than on a wide face at this coverage. Only a metal atom that is added, bare or in a complex, may bond to spectators, and not if one of its ligands is their like. Any other bond to one counts as another species, and so as another step. Whether such a layer would form, or last at a process's temperature, isn't tested here. Each reactant and product is at its lowest found, in a cell of its own with the whole layer. But Ru(acac)2(CO)2* was sought by landing the free molecule, so a lower form may lie behind a barrier. A path may pass through such a form, and the values still count from the given one.", "the_layer_alone_in_rev-vdW-DF2": {"copies_by_their_bonds": {"H to 1 Ru": 10, "H to 1 Al": 8}}, "search": "The learned potential PET-MAD began 18 scans and 40 guesses with the bonds half made, tried tops in 112 further arrangements of the spectators, and refined the lowest. A further search put DFT's top on the clean face among the spectators. Another search began from a low pose of Ru(acac)2(CO)2* that DFT had relaxed. DFT tried only the lowest few paths, and a lower one may exist. Moves between sites, of the spectators too, are taken to be faster than the step.", "known_errors": ["Against 15 barriers of small molecules on Ru, Rh, Ir and NiAl, derived from measurements (three are those of functionals that match molecular beams, one of them RPBE), the mean absolute error was 0.41 eV (46% of the mean size) in rev-vdW-DF2, 0.50 (55%) in r²SCAN+rVV10, 0.35 (39%) in optB88-vdW and 0.16 (18%) in RPBE. On average rev-vdW-DF2 put the 7 from the gas 0.56 eV (77%) too low, the 5 splittings on the surface 0.29 eV (31%) too low and the 3 recombinations 0.28 eV (22%) too high. In rev-vdW-DF2, 29 differences between them of over 0.2 eV (0.87 on average) were 58% off, and 86% had the right sign. So rev-vdW-DF2 missed our pass mark (0.2 eV and 25%, with differences under 50% off and 85% right in sign). RPBE met it. Trends between faces are barely tested. No measured case had a halogen, a precursor or a large ligand, or was on Mo or a silicide.", "In all 26 whole reactions that were checked against tabulated enthalpies (of metal halides, carbonyls and RuO₄), all four methods put the way from the gaseous precursor to the film too far uphill, by a mean 1.6 to 1.9 eV a molecule (47% to 57% of the mean size). Their spread doesn't show this error, and how it's shared among the steps is unknown.", "That check is of clean faces. Among spectators only two values were checked, water's binding among O on Ru and CO's barrier to burning among O on Rh (with 0.44 of a layer, against the measured 0.5), and the mean absolute error was 0.18 eV (20% of the mean size) in rev-vdW-DF2, 0.33 (37%) in r²SCAN+rVV10, 0.18 (21%) in optB88-vdW and 0.27 (30%) in RPBE. These are too few for a pass.", "A lower arrangement may exist. A fragment that is no step's reactant has seldom had such a start.", "Of 161 random states and tops on covered faces, a search twice as long from another seed found one lower by over 0.1 eV for 29 (18%), by 1.12 eV at most, and only a higher one for 25. It found one for 1 of the 2 that had none.", "In 14 random cases with no spin in the narrower cells, VASP's r²SCAN+rVV10 gave the saddles' heights over their two ends within 0.008 eV of this program's on average (1.0% of their mean size), and 0.04 eV at worst."], "outcome": "The top is a saddle that was converged on DFT's forces, with a negative curvature along its mode. DFT relaxations from its two sides gave the structures before and after it. Those could stop at 0.05 eV/Å, so either may be a shelf and no true minimum.", "top_above_the_reactants_eV": {"covered": {"rev-vdW-DF2": 1.05, "r²SCAN+rVV10": 1.19, "optB88-vdW": 1.01, "RPBE": 1.09, "range": "0.18 eV, 17% of their mean size (0.18 eV without RPBE)"}, "clean": {"rev-vdW-DF2": 0.93, "r²SCAN+rVV10": 0.96, "optB88-vdW": 0.9, "RPBE": 1.18}}, "top_above_the_free_molecule_eV": {"covered": {"rev-vdW-DF2": -4.14, "r²SCAN+rVV10": -4.3, "optB88-vdW": -4.45, "RPBE": -1.15, "range": "3.30 eV, 94% of their mean size (0.31 eV without RPBE)", "signs": "agree"}, "clean": {"rev-vdW-DF2": -3.58, "r²SCAN+rVV10": -3.5, "optB88-vdW": -3.96, "RPBE": -1.02}}, "rise_of_the_top_from_the_clean_face_eV": {"rev-vdW-DF2": -0.56, "r²SCAN+rVV10": -0.8, "optB88-vdW": -0.49, "RPBE": -0.13, "range": "0.67 eV, 135% of their mean size (0.31 eV without RPBE)", "signs": "agree"}, "rates": {"about": "By transition-state theory, at kT/h over the highest in free energy of the top and the two sides, with no tunnelling, diffusion or count of equivalent paths. Where two fragments meet, a constant is per site, and is to be multiplied by both coverages. The adsorbate's atoms vibrate harmonically on a rigid slab, with imaginary modes and those under 50 cm⁻¹ raised to that, which understates the entropy of what is loosely bound. They leave out the layer's own vibrations and the entropy of its arrangements. The products apart have no energy here, so no rise to them is counted.", "°C": [200, 300, 400], "forward": {"rev-vdW-DF2_zero_point_change_to_the_top_eV": -0.05, "rev-vdW-DF2_prefactor_over_the_top_at_300_°C_per_s": "1.8e+13", "log10_rate_constant_per_s": {"rev-vdW-DF2": [2.5, 4.5, 5.8], "r²SCAN+rVV10": [1.0, 3.2, 4.7], "optB88-vdW": [2.9, 4.8, 6.1], "RPBE": [2.1, 4.1, 5.5], "range": [1.9, 1.6, 1.4], "range_without_RPBE": [1.9, 1.6, 1.4]}}, "from_the_gas": {"about": "Of an ideal gas that is trapped at every collision, and then either leaves or takes this step, on 15 sites a nm². It assumes a free way to where the path begins, which may be a ready hole in the layer, so the real chance may be orders of magnitude lower.", "collisions_per_site_and_s_at_10_Pa": [4300.0, 3900.0, 3600.0], "log10_chance_per_collision_if_the_way_in_is_free": {"rev-vdW-DF2": [0.0, 0.0, 0.0], "r²SCAN+rVV10": [0.0, 0.0, 0.0], "optB88-vdW": [0.0, 0.0, 0.0], "RPBE": [0.0, 0.0, -0.1], "range": [0.0, 0.0, 0.1], "range_without_RPBE": [0.0, 0.0, 0.0]}}}, "in_rev-vdW-DF2": {"apart": {"Ru(acac)2(CO)2*": "O to 1 Al (×5); C to 1 Al"}, "along_the_path": {"before": {"eV_against_the_top_on_the_structures_mesh": -1.05, "parting_Ru1–C30_Å": 1.81, "bonded": "O to 1 Al (×5); C to 1 Al"}, "top": {"eV_against_the_top_on_the_structures_mesh": 0.0, "parting_Ru1–C30_Å": 2.66, "bonded": "O to 1 Al (×4); C to 1 Al (×2)"}, "after": {"eV_against_the_top_on_the_structures_mesh": -0.67, "parting_Ru1–C30_Å": 4.42, "bonded": "O to 1 Al (×4); C to 1 Al (×2)"}}, "at_the_top": {"bonds_to_the_slab_Å": {"O7–Al(s)": [1.79], "O15–Al(s)": [1.79], "O21–Al(s)": [1.79], "C24–Al(s)": [2.08], "O29–Al(s)": [1.81], "C30–Al(s)": [2.52]}, "own_bonds_Å": {"Ru1–C6": 2.09, "C2–C6": 1.49, "Ru1–O7": 2.24, "C6–O7": 1.37, "Ru1–C8": 2.15, "C6–C8": 1.43, "Ru1–C10": 2.5, "C8–C10": 1.44, "C10–C11": 1.5, "C10–O15": 1.3, "C16–C20": 1.51, "C20–O21": 1.34, "C20–C22": 1.39, "C22–C24": 1.48, "C24–C25": 1.52, "Ru1–O29": 2.08, "C24–O29": 1.47, "C30–O31": 1.16, "Ru1–C32": 1.81, "C32–O33": 1.17}, "bader_charge_e": -3.31, "bader_charges_e": {"Ru1": 0.77, "C2": 0.04, "C6": 0.48, "O7": -1.34, "C8": -0.09, "C10": 0.7, "C11": 0.02, "O15": -1.35, "C16": 0.01, "C20": 0.51, "O21": -1.34, "C22": -0.18, "C24": -0.09, "C25": 0.02, "O29": -1.25, "C30": 0.79, "O31": -1.1, "C32": 0.85, "O33": -1.13}, "work_function_eV": {"the_layer_alone": 5.0, "with_it": 4.71}, "wavenumbers_cm-1": "129i 35 40 57 65 83 91 94 102 104 118 133 144 147 161 176 184 185 202 209 210 214 228 248 252 260 275 291 316 349 356 385 402 410 423 451 462 485 486 529 551 566 573 578 606 619 699 773 849 866 886 897 904 936 977 983 993 1003 1010 1014 1019 1047 1146 1151 1179 1246 1270 1328 1342 1346 1349 1360 1381 1403 1411 1417 1420 1423 1428 1434 1438 1474 1523 1913 1934 2883 2915 2924 2934 2951 2971 2997 3000 3007 3025 3040 3042 3053 3075", "to_the_nearest_spectators_Å": ["H17–H(l) 2.22", "H26–H(l) 2.59", "O15–H(l) 2.78"], "structure_Å": "Ru1 0.00 0.00 2.78; C2 -0.69 3.12 3.58; H3 -1.46 3.87 3.34; H4 -0.63 3.02 4.67; H5 0.28 3.49 3.20; C6 -1.04 1.81 2.95; O7 -0.86 1.69 1.60; C8 -1.83 0.80 3.58; H9 -1.91 0.83 4.67; C10 -2.48 -0.30 2.90; C11 -2.93 -1.49 3.69; H12 -4.02 -1.40 3.84; H13 -2.43 -1.55 4.66; H14 -2.75 -2.41 3.11; O15 -2.96 -0.20 1.69; C16 -0.50 -4.89 2.91; H17 -1.32 -5.39 2.36; H18 -0.94 -4.51 3.84; H19 0.29 -5.61 3.16; C20 0.03 -3.72 2.13; O21 -0.90 -2.89 1.63; C22 1.39 -3.46 2.10; H23 2.02 -4.22 2.59; C24 2.13 -2.24 1.70; C25 3.24 -1.87 2.68; H26 3.92 -2.72 2.82; H27 2.83 -1.58 3.67; H28 3.83 -1.02 2.31; O29 1.24 -1.08 1.50; C30 2.16 1.46 2.28; O31 2.65 2.04 3.15; C32 0.47 -0.78 4.34; O33 0.70 -1.22 5.41; Al(s) -1.24 1.68 -0.15; Al(s) -3.29 -0.42 -0.06; Al(s) -1.15 -2.68 -0.13; Al(s) 2.90 -2.56 -0.20; Al(s) 0.96 -0.57 -0.22; Al(s) 2.86 1.52 -0.15; H(l) -3.30 -4.79 1.55; H(l) 5.05 -4.69 1.58; H(l) -3.32 -2.56 0.27"}}, "doubts": ["The barrier to getting through the layer from the gas has no estimate here, and may be what limits this step."], "run_times": ["a search for a fragment's layers with the learned potential PET-MAD (164 atoms): 2,407 s on 16 vCPUs (Intel Xeon).", "anneals by molecular dynamics, and relaxations with a learned potential, and not DFT (144 atoms): 67 s on one shared H100.", "relaxations with a learned potential, and not DFT (144 atoms): 1 s on one shared H100.", "rev-vdW-DF2 relaxation of a slab in our DFT code, 4 runs (144 atoms): 61 to 116 s each on 16 vCPUs (AMD EPYC, Intel Xeon).", "rev-vdW-DF2 single point on a slab in our DFT code, with a search for lower electronic states, 4 runs (144 to 177 atoms): 57 to 1,265 s each on 16 vCPUs (AMD EPYC, Intel Xeon).", "a search for a fragment's poses with the learned potential PET-MAD (159 atoms): 1,944 s on 16 vCPUs (AMD EPYC).", "a search for a step's saddles with the learned potential PET-MAD, 4 runs (159 to 177 atoms): 903 to 11,789 s each on 16 vCPUs (AMD EPYC, Intel Xeon).", "a search for a fragment's poses among spectators with the learned potential PET-MAD (177 atoms): 1,093 s on 16 vCPUs (AMD EPYC).", "rev-vdW-DF2 search for a saddle and its ends in our DFT code, with the learned potential PET-MAD choosing the steps, 4 runs (177 atoms): 1,439 to 8,106 s each on 16 vCPUs (AMD EPYC, Intel Xeon).", "r²SCAN+rVV10 single point on a slab in our DFT code, with a search for lower electronic states, 2 runs (144 to 177 atoms): 398 to 560 s each on 16 vCPUs (Intel Xeon).", "optB88-vdW single point on a slab in our DFT code, with a search for lower electronic states, 2 runs (144 to 177 atoms): 157 to 286 s each on 16 vCPUs (Intel Xeon).", "RPBE single point on a slab in our DFT code, with a search for lower electronic states, 2 runs (144 to 177 atoms): 132 to 229 s each on 16 vCPUs (Intel Xeon).", "rev-vdW-DF2 force constants of an adsorbate by finite differences in our DFT code, 6 runs (177 atoms): 924 to 3,179 s each on 16 vCPUs (AMD EPYC, Intel Xeon)."]}